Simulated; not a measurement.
{"material": "amorphous In₂Si₂O₇ on monolayer WSe₂", "family": "amorphous insulators on monolayer channels", "design": {"channel": "WSe2", "host": "Si", "guest": "In", "share": 0.5, "nitrogen": 0}, "what": "one cell of amorphous In₂Si₂O₇", "formula": "In22O77Si22", "method": "Quenched from the melt with the learned potential PET-MAD, which also gave the vibrations, and relaxed with its cell in r²SCAN (our DFT code). The gap with vibrations is from one snapshot, so its difference from the gap at rest is noisy. A gap is at Γ. It passes over one filled level for every 20 anions, and up to as many empty ones that are spread over fewer than ten atoms. The optical permittivity is from r²SCAN in VASP.", "check_against_measurements": {"summary": "This method failed its check, against 20 barriers for holes by photoemission on MoS₂ and WS₂ of one or more layers. A change of insulator was 1.31 eV off (root mean square), where 0.5 was allowed and predicting no change gives 1.28. The values were 1.0 eV off, and the worst, one each of TiO₂ and ZnO, 2.5 eV. Three changes of channel on silica were 0.95 eV off, against 0.57. Six conduction edges by internal photoemission were from 0.4 eV too low to 1.4 eV too high. These figures are from before hydrogen was tethered to the anions in the melt. The channel's gap, which the barrier for electrons subtracts, is unchecked, as are the density, the permittivity and the bonds.", "properties": {}}, "caveats": ["By our own rule, a cell is partly crystallised if its cations' strongest Bragg peak is over half a perfect crystal's. Glassy ones have 0.15 to 0.4 of it, and some lie between.", "The hybrid's gaps of these glasses can miss those of real films by about 2 eV either way. Silica's is 9.9 eV against a measured 8.9 (Afanas'ev and Stesmans, 2000)."], "quench_ps": 14.4, "partly_crystallised": false, "density_g_cm3": 4.263, "optical_permittivity_zz": 2.941, "gap_ev": {"r2scan": 2.705, "hse06": 3.789, "dielectric_dependent_pbe0": 5.434, "dielectric_dependent_pbe0_with_vibrations": 5.058}, "cations": {"In": {"anions_around": 5.227, "median_bond_angstrom": 2.15}, "Si": {"anions_around": 4.0, "median_bond_angstrom": 1.623}}, "largest_force_left_ev_angstrom": 0.04, "structure_from_learned_potential": {"lattice_angstrom": [[12.014, 0.0, 0.0], [0.0, 12.014, 0.0], [0.0, 0.0, 12.014]], "sites_fractional": [["O", 0.5672, 0.7718, 0.6102], ["In", 0.3972, 0.775, 0.6222], ["O", 0.9705, 0.1111, 0.0909], ["O", 0.0973, 0.4286, 0.9754], ["In", 0.7852, 0.6197, 0.2772], ["O", 0.5165, 0.4216, 0.2079], ["In", 0.7868, 0.5872, 0.9615], ["O", 0.1132, 0.9543, 0.136], ["O", 0.7907, 0.1678, 0.5405], ["In", 0.1888, 0.6559, 0.7879], ["O", 0.2183, 0.0225, 0.8599], ["O", 0.253, 0.7846, 0.7105], ["O", 0.775, 0.4359, 0.2557], ["O", 0.8768, 0.5453, 0.8162], ["O", 0.6943, 0.7271, 0.9503], ["O", 0.4559, 0.057, 0.4711], ["O", 0.1639, 0.1744, 0.1588], ["O", 0.3907, 0.3746, 0.0247], ["Si", 0.787, 0.2532, 0.4381], ["Si", 0.0119, 0.8316, 0.8126], ["O", 0.3672, 0.1339, 0.0929], ["O", 0.0302, 0.3897, 0.1863], ["O", 0.6729, 0.5197, 0.6534], ["O", 0.6589, 0.5897, 0.3926], ["O", 0.5922, 0.0347, 0.651], ["In", 0.0972, 0.0884, 0.7487], ["Si", 0.9294, 0.1572, 0.9727], ["O", 0.1729, 0.4843, 0.7682], ["In", 0.6966, 0.8732, 0.6762], ["In", 0.2684, 0.4331, 0.9106], ["O", 0.0749, 0.3416, 0.4568], ["Si", 0.6686, 0.3438, 0.8611], ["O", 0.3082, 0.1076, 0.3084], ["In", 0.6783, 0.6585, 0.5466], ["Si", 0.2283, 0.617, 0.1983], ["O", 0.7916, 0.9152, 0.0602], ["O", 0.6773, 0.216, 0.145], ["Si", 0.0727, 0.0752, 0.1758], ["O", 0.4451, 0.9302, 0.2927], ["Si", 0.4167, 0.4338, 0.5401], ["O", 0.0209, 0.1878, 0.8749], ["O", 0.4497, 0.7784, 0.8189], ["O", 0.3899, 0.9503, 0.6522], ["Si", 0.8819, 0.6442, 0.7204], ["O", 0.9978, 0.7151, 0.7367], ["Si", 0.3194, 0.2494, 0.6964], ["O", 0.3228, 0.3108, 0.2234], ["In", 0.1814, 0.9136, 0.9934], ["O", 0.8791, 0.2835, 0.9903], ["In", 0.7179, 0.9086, 0.2069], ["Si", 0.4501, 0.6659, 0.8903], ["O", 0.8406, 0.0703, 0.9173], ["O", 0.1934, 0.6073, 0.3315], ["O", 0.8646, 0.9827, 0.4534], ["O", 0.996, 0.105, 0.5828], ["Si", 0.5583, 0.506, 0.7237], ["In", 0.133, 0.3991, 0.6124], ["O", 0.4542, 0.5234, 0.6383], ["O", 0.7902, 0.3809, 0.4826], ["O", 0.3416, 0.494, 0.4473], ["O", 0.8166, 0.9977, 0.6742], ["O", 0.6949, 0.9313, 0.8513], ["O", 0.9841, 0.8033, 0.4545], ["In", 0.4347, 0.2069, 0.9581], ["Si", 0.3927, 0.4083, 0.1613], ["O", 0.19, 0.2168, 0.6733], ["O", 0.3474, 0.882, 0.0009], ["O", 0.5662, 0.384, 0.7802], ["Si", 0.8057, 0.9364, 0.9321], ["O", 0.1083, 0.7845, 0.898], ["O", 0.7725, 0.7176, 0.7196], ["In", 0.367, 0.9331, 0.8309], ["Si", 0.6178, 0.7125, 0.06], ["In", 0.6118, 0.4252, 0.3496], ["O", 0.7073, 0.0477, 0.292], ["O", 0.9818, 0.3651, 0.6908], ["O", 0.8961, 0.5793, 0.6003], ["O", 0.4933, 0.6726, 0.0199], ["O", 0.5422, 0.5883, 0.8267], ["O", 0.6959, 0.6244, 0.1302], ["O", 0.512, 0.1424, 0.2752], ["In", 0.9732, 0.3693, 0.8605], ["Si", 0.8612, 0.8492, 0.4317], ["O", 0.158, 0.571, 0.5395], ["In", 0.0139, 0.6445, 0.4812], ["Si", 0.2613, 0.6027, 0.4489], ["O", 0.7777, 0.3229, 0.7851], ["O", 0.6964, 0.4304, 0.9634], ["O", 0.0439, 0.0653, 0.3056], ["Si", 0.4302, 0.0542, 0.338], ["O", 0.0382, 0.9324, 0.7345], ["O", 0.911, 0.516, 0.0567], ["O", 0.2742, 0.7376, 0.1735], ["O", 0.7681, 0.8029, 0.5176], ["O", 0.9351, 0.5737, 0.3493], ["O", 0.4154, 0.1659, 0.6582], ["O", 0.3196, 0.5216, 0.1687], ["O", 0.3352, 0.2885, 0.8257], ["In", 0.8213, 0.4147, 0.6452], ["In", 0.0453, 0.1734, 0.4293], ["In", 0.4041, 0.8437, 0.1553], ["Si", 0.8675, 0.0566, 0.5678], ["O", 0.8934, 0.2388, 0.3566], ["O", 0.6732, 0.2487, 0.364], ["O", 0.1159, 0.5884, 0.1258], ["O", 0.3242, 0.3564, 0.6085], ["O", 0.8142, 0.8042, 0.3076], ["O", 0.9006, 0.8519, 0.8855], ["O", 0.6188, 0.2282, 0.9114], ["In", 0.6341, 0.0865, 0.8131], ["In", 0.7698, 0.3528, 0.1075], ["O", 0.5845, 0.8159, 0.142], ["O", 0.3293, 0.7108, 0.4788], ["In", 0.9516, 0.4044, 0.3349], ["Si", 0.2938, 0.1822, 0.1937], ["Si", 0.4651, 0.0509, 0.6044], ["Si", 0.0391, 0.4817, 0.0911], ["O", 0.3285, 0.601, 0.893], ["Si", 0.6436, 0.1598, 0.2603], ["O", 0.5213, 0.3752, 0.4879], ["O", 0.4735, 0.0651, 0.8699]]}, "structure_after_r2scan": {"lattice_angstrom": [[11.678, -0.004, -0.511], [-0.004, 12.556, -0.29], [-0.511, -0.29, 11.654]], "sites_fractional": [["O", 0.5396, 0.7688, 0.634], ["In", 0.3605, 0.765, 0.6131], ["O", 0.9697, 0.1175, 0.1242], ["O", 0.1221, 0.3825, 0.9747], ["In", 0.7961, 0.6214, 0.2923], ["O", 0.5535, 0.421, 0.1966], ["In", 0.7916, 0.5696, 0.9631], ["O", 0.1398, 0.991, 0.167], ["O", 0.761, 0.1666, 0.5223], ["In", 0.1992, 0.677, 0.8106], ["O", 0.2274, 0.0489, 0.8634], ["O", 0.1898, 0.7333, 0.6441], ["O", 0.7879, 0.4393, 0.2566], ["O", 0.849, 0.5587, 0.7984], ["O", 0.7193, 0.7174, 0.9411], ["O", 0.4447, 0.0193, 0.4749], ["O", 0.1625, 0.2042, 0.2023], ["O", 0.4087, 0.3623, 0.0129], ["Si", 0.7822, 0.2555, 0.4317], ["Si", 0.0357, 0.8529, 0.8175], ["O", 0.3334, 0.142, 0.0828], ["O", 0.0539, 0.4143, 0.1923], ["O", 0.6559, 0.527, 0.6339], ["O", 0.6591, 0.5932, 0.3905], ["O", 0.5683, 0.0085, 0.6721], ["In", 0.0821, 0.0898, 0.7551], ["Si", 0.9085, 0.1577, 0.0066], ["O", 0.1712, 0.5115, 0.7728], ["In", 0.6846, 0.8744, 0.6782], ["In", 0.273, 0.4248, 0.895], ["O", 0.0763, 0.3591, 0.4718], ["Si", 0.6608, 0.3467, 0.8533], ["O", 0.3405, 0.1267, 0.3127], ["In", 0.6418, 0.6737, 0.542], ["Si", 0.2531, 0.6061, 0.1675], ["O", 0.8253, 0.8838, 0.0698], ["O", 0.5949, 0.2102, 0.1196], ["Si", 0.0817, 0.0986, 0.2167], ["O", 0.3982, 0.9166, 0.2795], ["Si", 0.4035, 0.4077, 0.5213], ["O", 0.9902, 0.1745, 0.8979], ["O", 0.3861, 0.7574, 0.8119], ["O", 0.3569, 0.9348, 0.6556], ["Si", 0.8877, 0.6541, 0.7198], ["O", 0.993, 0.7275, 0.7802], ["Si", 0.3054, 0.2349, 0.6749], ["O", 0.362, 0.3137, 0.222], ["In", 0.2235, 0.9984, 0.0289], ["O", 0.8472, 0.2724, 0.0232], ["In", 0.7551, 0.9231, 0.2153], ["Si", 0.4462, 0.6594, 0.884], ["O", 0.8109, 0.0673, 0.9567], ["O", 0.2095, 0.6035, 0.2954], ["O", 0.8416, 0.9813, 0.4646], ["O", 0.9656, 0.1205, 0.6063], ["Si", 0.5467, 0.5068, 0.7068], ["In", 0.0977, 0.4501, 0.6205], ["O", 0.4292, 0.5042, 0.6234], ["O", 0.7671, 0.3757, 0.4895], ["O", 0.3341, 0.464, 0.4152], ["O", 0.7879, 0.0225, 0.6857], ["O", 0.7053, 0.9153, 0.8584], ["O", 0.941, 0.8009, 0.5224], ["In", 0.4458, 0.1994, 0.965], ["Si", 0.4196, 0.4035, 0.1499], ["O", 0.1747, 0.1895, 0.6446], ["O", 0.3679, 0.9102, 0.0101], ["O", 0.5612, 0.3929, 0.7644], ["Si", 0.821, 0.9325, 0.9474], ["O", 0.1566, 0.8249, 0.8905], ["O", 0.7786, 0.724, 0.6796], ["In", 0.3666, 0.9387, 0.8387], ["Si", 0.6497, 0.7252, 0.054], ["In", 0.6239, 0.43, 0.3698], ["O", 0.7509, 0.0809, 0.2208], ["O", 0.976, 0.3653, 0.7037], ["O", 0.9423, 0.5797, 0.6165], ["O", 0.5133, 0.6963, 0.0082], ["O", 0.5372, 0.5961, 0.8096], ["O", 0.7186, 0.6318, 0.1277], ["O", 0.5489, 0.0709, 0.2888], ["In", 0.9554, 0.3424, 0.8765], ["Si", 0.8324, 0.8513, 0.4555], ["O", 0.1659, 0.5595, 0.5031], ["In", 0.0471, 0.6791, 0.5132], ["Si", 0.27, 0.5785, 0.421], ["O", 0.7782, 0.3361, 0.7902], ["O", 0.6821, 0.4307, 0.9661], ["O", 0.0625, 0.0872, 0.3492], ["Si", 0.4301, 0.0301, 0.3371], ["O", 0.0456, 0.9322, 0.7171], ["O", 0.9383, 0.4819, 0.0011], ["O", 0.3011, 0.7171, 0.1378], ["O", 0.7076, 0.8277, 0.5008], ["O", 0.9511, 0.5848, 0.3719], ["O", 0.3988, 0.1428, 0.656], ["O", 0.3491, 0.5125, 0.1562], ["O", 0.3241, 0.2819, 0.8079], ["In", 0.8159, 0.4354, 0.6552], ["In", 0.0545, 0.1961, 0.4811], ["In", 0.4293, 0.8219, 0.1424], ["Si", 0.8386, 0.0684, 0.5741], ["O", 0.9014, 0.2521, 0.3748], ["O", 0.6746, 0.2501, 0.3291], ["O", 0.1421, 0.5724, 0.0769], ["O", 0.3205, 0.3267, 0.5824], ["O", 0.8193, 0.8056, 0.3199], ["O", 0.9413, 0.9029, 0.8981], ["O", 0.6148, 0.2331, 0.888], ["In", 0.6518, 0.0775, 0.826], ["In", 0.7111, 0.3453, 0.1193], ["O", 0.6159, 0.8244, 0.1423], ["O", 0.3575, 0.6734, 0.464], ["In", 0.9651, 0.4158, 0.334], ["Si", 0.3005, 0.1985, 0.2046], ["Si", 0.4413, 0.0269, 0.6111], ["Si", 0.065, 0.4635, 0.0721], ["O", 0.3378, 0.5863, 0.9081], ["Si", 0.6369, 0.1485, 0.2356], ["O", 0.5195, 0.3611, 0.4789], ["O", 0.4904, 0.0573, 0.8884]]}, "run_times": ["r²SCAN and HSE06 on the channel in our DFT code, 2 runs (3 to 12 atoms): 24 to 45 s each on 16 vCPUs (AMD EPYC, Intel Xeon).", "melt, quench and vibrations of the glass with PET-MAD, 6 runs (121 atoms): 1,505 to 3,036 s each on 4 vCPUs (AMD EPYC, Intel Xeon).", "r²SCAN relaxation of the glass in our DFT code, 6 runs (121 atoms): 483 to 802 s each on 16 vCPUs (AMD EPYC, Intel Xeon).", "levels of the glass in our DFT code, once with HSE06 and twice with dielectric-dependent PBE0, 6 runs (121 atoms): 249 to 633 s each on 16 vCPUs (AMD EPYC, Intel Xeon).", "melt and quench of the film with PET-MAD, 16 runs (155 atoms): 1,065 to 4,003 s each on 4 vCPUs (AMD EPYC, Intel Xeon).", "relaxation of the sheet on the film with PET-MAD and D3, 16 runs (191 atoms): 547 to 1,160 s each on 4 vCPUs (AMD EPYC).", "r²SCAN+rVV10 relaxation of the stack in our DFT code, 16 runs (191 atoms): 89 to 227 s each on 16 vCPUs (AMD EPYC)."]}